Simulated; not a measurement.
{"title": "BH₃(g) → BH₂* + H*, at the two atoms of one dimer (bare Ge and bare Ge) on Si(001)-2×1", "sort": "dissociative adsorption", "process": "epitaxy on Si from the vapour, or its doping, pretreatment or contamination", "equation": "BH₃(g) → BH₂* + H*", "surface": "Si(001)-2×1: rows of dimers, eight to a cell. It is clean. The site is the two atoms of one dimer (Ge and Ge), which are bare. In the equation, * marks a group on the surface.", "molecules": ["borane"], "series": [{"series": "dissociative adsorption, as the site's atoms change (reaction: BH₃(g) → BH₂* + H*; crystal: Si; face: (001)-2×1; cover of the other sites: none; site: the two atoms of one dimer)", "what_changes": "the site's atoms", "here": "at the two atoms of one dimer (bare Ge and bare Ge)"}, {"series": "dissociative adsorption, as the reaction changes (crystal: Si; face: (001)-2×1; cover of the other sites: none; at the two atoms of one dimer (bare Ge and bare Ge))", "what_changes": "the reaction", "here": "BH₃(g) → BH₂* + H*"}, {"series": "dissociative adsorption, as the crystal changes (reaction: BH₃(g) → BH₂* + H*; face: (001)-2×1; cover of the other sites: none; strain: that of growth on Si; at the two atoms of one dimer (bare Ge and bare Ge))", "what_changes": "the crystal", "here": "Si"}, {"series": "dissociative adsorption, as the cover of the other sites changes (reaction: BH₃(g) → BH₂* + H*; crystal: Si; face: (001)-2×1; at the two atoms of one dimer (bare Ge and bare Ge))", "what_changes": "the cover of the other sites", "here": "none"}, {"series": "dissociative adsorption, as the site changes (reaction: BH₃(g) → BH₂* + H*; crystal: Si; face: (001)-2×1; cover of the other sites: none; site's atoms: Ge and Ge)", "what_changes": "the site", "here": "at the two atoms of one dimer (bare Ge and bare Ge)"}], "method": {"slab": "The slab has 7 atomic layers, and was built at the bulk's r²SCAN+rVV10 lattice constants. Its lowest two layers are held, as is the underside's ending of H. The top's reconstruction and cover were chosen, and weren't tested against others. For this record DFT relaxed all but the 64 held atoms of the slab's 144 (Ge₂Si₁₁₀H₃₂), in a periodic cell of 15.37 by 15.37 Å at 90° (2.36 nm²) that is 25 Å high.", "dft": "Plane-wave PAW DFT in our DFT code, with a cutoff of 510 eV (around which the plane waves fade out), the single k-point (0.25, 0.25), Gaussian smearing of 0.02 eV and a dipole correction. Each gas is one molecule in a box, at the same cutoff. Structures were converged on r²SCAN+rVV10's own forces, to 0.03 eV/Å unless a doubt says otherwise, by our optimiser, in which a learned potential only chooses the next point. Each energy is then a single point with a search for lower electronic states, magnetic ones included. The values in HSE06-D3(BJ), rev-vdW-DF2 and RPBE are such single points on r²SCAN+rVV10's structures, and not those methods' own minima or saddles. RPBE has no dispersion term, so can put a state that dispersion binds, as it does a large adsorbed molecule, far too high.", "search": "Paths were searched with the potential PET-MAD (PET-MAD-S 1.6, learned from r²SCAN without spin), with D3(BJ) added. From 2 choices of reacting atoms it relaxed 210 poses with the bonds half made, tried to climb from 20 of them to saddles, and drove the bonds from 20 other starts, and found 16 paths, repeats included. Some of those tries were on this slab with its other bare atoms of group IV capped by H, since the potential can let them catch the fragments. A saddle from there was only a first guess on the bare slab. 5 of the lowest paths were then tried in DFT. The record gives one that runs downhill from the gas if there is one, and otherwise the lowest, preferring those without side reactions. Each saddle has a negative curvature in DFT, and was followed down on both sides. A lower path, or another reaction altogether, may exist. Any barrier between the gas and the path's start wasn't searched for in DFT. For the product, DFT also began from a like step's form, with this step's elements put in and relaxed on a learned potential.", "zero_point_terms": "They are harmonic, from the vibrations of 10 atoms at and around the reacting bonds, with all the others held. Each is for r²SCAN+rVV10's own states, and needn't suit a method whose value is between others.", "warnings": "The optimiser's points go through the program's interface for dynamics, which can warn of a trajectory's energy whenever the search jumps to an unrelated structure. A real change of electronic state at a given structure shows against its single point, and is then listed as a doubt."}, "known_errors": ["This sort of step missed our check against measurements. Against 3 measured activation energies of hydrides' and HCl's sticking on Si(001) and Ge(001), with zero-point terms added and the lowest of our mechanisms for each, r²SCAN+rVV10 was off by 0.33 eV on average (98% of their mean size), and too low in each. On the same structures the error was 0.26 eV (77%) in HSE06-D3(BJ), 0.21 eV (62%) in rev-vdW-DF2, 0.19 eV (57%) in RPBE. An apparent activation energy of sticking is only a rough measure of the saddle's energy from the gas.", "In 94 random steps of this kind, a second search with two to four times the tries found a path more than 0.1 eV lower, or one with no barrier, in 6, where barriers averaged 1.0 eV. Six slower ones hadn't ended, and neither search can find a mechanism that wasn't among its routes.", "On our structures, mostly of non-metals, VASP's single points repeated 133 of r²SCAN+rVV10's barriers to 0.008 eV on average (1% of their mean size), and 159 reaction energies to 0.012 eV (1%). A finer k-mesh moved such values by under 0.01 eV on average (under 1%), and by 0.17 eV at most.", "Energies are electronic ones, extrapolated to no smearing, with no zero-point, thermal or entropy terms and no spin–orbit coupling. They hold for this slab and coverage, and the slab's size wasn't varied for this case."], "doubts": ["Some of these results are doubtful; see the notes after them."], "reacting_bonds": {"site_and_mechanism": "BH₂ goes to a surface Ge atom and H to the other", "bonds_to_form": ["B145–Ge12", "H146–Ge11"], "bonds_to_break": ["B145–H146"]}, "outcome": "One saddle was found on the path.", "values": [{"quantity": "barrier", "definition": "The energy of the saddle less that of the path's start.", "eV": {"r²SCAN+rVV10": 0.1, "HSE06-D3(BJ)": 0.1, "rev-vdW-DF2": 0.14, "RPBE": 0.15}, "agreement": "The slab's 3 methods with dispersion span 0.04 eV.", "zero_point_term_to_add_eV": {"r²SCAN+rVV10": -0.05}}, {"quantity": "saddle's energy from the gas", "definition": "The energy of the saddle less that of the reactants apart. It's negative where the saddle lies below the gas's level.", "eV": {"r²SCAN+rVV10": -1.42, "HSE06-D3(BJ)": -1.39, "rev-vdW-DF2": -1.12, "RPBE": -0.77}, "agreement": "The slab's 3 methods with dispersion agree on the sign, and span 0.30 eV, or 21% of r²SCAN+rVV10's value. RPBE, without dispersion, has the same sign as r²SCAN+rVV10.", "zero_point_term_to_add_eV": {"r²SCAN+rVV10": 0.04}}, {"quantity": "reverse barrier", "definition": "The energy of the saddle less that of the path's end.", "eV": {"r²SCAN+rVV10": 0.12, "HSE06-D3(BJ)": 0.12, "rev-vdW-DF2": 0.17, "RPBE": 0.14}, "agreement": "The slab's 3 methods with dispersion span 0.05 eV, or 42% of r²SCAN+rVV10's value.", "zero_point_term_to_add_eV": {"r²SCAN+rVV10": -0.02}}, {"quantity": "adsorption energy", "definition": "The energy of the path's start less that of the reactants apart. It's negative where the gas binds. In that state Ge12–B145 formed already, though none of the step's bonds has parted. Only places near the reacting sites were searched.", "eV": {"r²SCAN+rVV10": -1.52, "HSE06-D3(BJ)": -1.49, "rev-vdW-DF2": -1.25, "RPBE": -0.92}, "agreement": "The slab's 3 methods with dispersion agree on the sign, and span 0.27 eV, or 18% of r²SCAN+rVV10's value. RPBE, without dispersion, has the same sign as r²SCAN+rVV10.", "zero_point_term_to_add_eV": {"r²SCAN+rVV10": 0.09}}, {"quantity": "reaction energy", "definition": "The energy of the path's end less that of the reactants apart. It's negative where the step releases energy. The product is the minimum in which this path ends, and may not be the lowest.", "eV": {"r²SCAN+rVV10": -1.54, "HSE06-D3(BJ)": -1.51, "rev-vdW-DF2": -1.29, "RPBE": -0.9}, "agreement": "The slab's 3 methods with dispersion agree on the sign, and span 0.25 eV, or 16% of r²SCAN+rVV10's value. RPBE, without dispersion, has the same sign as r²SCAN+rVV10.", "zero_point_term_to_add_eV": {"r²SCAN+rVV10": 0.07}}, {"quantity": "reaction energy to the lowest product found", "definition": "The same equation's energy, to the lowest product found, which DFT relaxed from a form that this or a like step had reached. This case's series take this value. Its route or site, before it relaxed: BH₂ goes to a surface Ge atom and H to the other. In it Ge11 is bonded to H146, Si23, Si27 and Ge12; Ge12 is bonded to B145, Si28, Ge11 and Si24; B145 is bonded to H147, H148, Ge12, Si24 and Si8; H146 is bonded to Ge11.", "eV": {"r²SCAN+rVV10": -1.86, "HSE06-D3(BJ)": -1.78, "rev-vdW-DF2": -1.57, "RPBE": -1.15}, "agreement": "The slab's 3 methods with dispersion agree on the sign, and span 0.29 eV, or 16% of r²SCAN+rVV10's value. RPBE, without dispersion, has the same sign as r²SCAN+rVV10."}], "rate_constants": {"about": "log₁₀ of rates in s⁻¹ over one saddle at one site, by harmonic transition-state theory. Each takes its method's energies, and r²SCAN+rVV10's quantum vibrations of the atoms that the zero-point terms cover, with those under 50 cm⁻¹ raised to that. The spread is that of the methods with dispersion. It isn't the whole error, since tunnelling, other paths, anharmonic motion and the other atoms' entropy are left out. None is given where a barrier is too low for the theory, or from a molecule that the method binds by under 3kT. They haven't been checked against measurements, and aren't rates of growth or etching.", "tables": [{"of": "From the path's start over the saddle. The molecule can desorb instead, so this doesn't rank gases by how readily they react.", "rates": [{"celsius": 400, "log10_per_second": {"r²SCAN+rVV10": null, "HSE06-D3(BJ)": null, "rev-vdW-DF2": 12.2, "RPBE": 12.1}}]}, {"of": "Backwards from the path's end over the saddle.", "rates": [{"celsius": 400, "log10_per_second": {"r²SCAN+rVV10": 12.1, "HSE06-D3(BJ)": 12.1, "rev-vdW-DF2": 11.7, "RPBE": 12.0}, "spread_in_decades": 0.4}, {"celsius": 600, "log10_per_second": {"r²SCAN+rVV10": 12.3, "HSE06-D3(BJ)": 12.3, "rev-vdW-DF2": 12.0, "RPBE": 12.2}, "spread_in_decades": 0.3}, {"celsius": 800, "log10_per_second": {"r²SCAN+rVV10": 12.4, "HSE06-D3(BJ)": 12.4, "rev-vdW-DF2": 12.2, "RPBE": 12.4}, "spread_in_decades": 0.2}, {"celsius": 1000, "log10_per_second": {"r²SCAN+rVV10": null, "HSE06-D3(BJ)": 12.5, "rev-vdW-DF2": 12.3, "RPBE": 12.5}}]}]}, "notes": ["HSE06-D3(BJ)'s values are less sure, since the program warned of the surface before the step, the path's start, the saddle and the path's end (dispersion reference change)."], "states": {"about": "All of these are r²SCAN+rVV10's, unless a key names another method. An atom's number is its place in the cell, and a bonded neighbour is any atom within about 1.3 times the sum of the covalent radii, which at a saddle can be a mere contact. Energies count from the surface before the step, with any arriving gas far away. An imaginary wavenumber is from DFT's curvature along a direction that the optimiser's model gave, so its size is a lower limit. Stiff vibrations are the harmonic ones above 1300 cm⁻¹, of the atoms around the reacting bonds alone. Bader's charges are left out where their basins were doubtful, and on a slab with covalent bonds between like atoms, where their signs can mislead. Löwdin's are on another scale, and are too positive by the electrons that their orbitals miss, as their mean shows. A slab's gap and edges are those of the whole thin slab at its k-points, surface states and underside included, so they aren't the material's own. Those points omit Γ, so they can overstate even the slab's gap, and serve only to compare states. Where a molecule has no bound empty level, its LUMO is a state of its box. The dipole is the whole cell's, and is positive where its positive end is on top.", "in_order": [{"state": "the surface before the step", "is": "a minimum", "bonded_neighbours_Å": {"Ge11": "Si23 2.38, Si27 2.38, Ge12 2.52", "Ge12": "Si28 2.47, Si24 2.47, Ge11 2.52"}, "loewdin_charges_e": {"Ge11": 0.19, "Ge12": -0.13, "mean of all atoms": 0.04}, "gap_eV": {"r²SCAN+rVV10": 0.61, "HSE06-D3(BJ)": 0.98}, "band_edges_from_the_vacuum_eV": {"r²SCAN+rVV10": {"highest_filled": -5.32, "lowest_empty": -4.72}, "HSE06-D3(BJ)": {"highest_filled": -5.48, "lowest_empty": -4.5}}, "dipole_e_Å": -0.29}, {"state": "the arriving gas", "is": "a molecule of BH₃", "lengths_Å": {"B145–H146": 1.19}, "stiff_vibrations_per_cm": [2560, 2691, 2692], "bonded_neighbours_Å": {"B145": "H147 1.19, H148 1.19, H146 1.19", "H146": "B145 1.19"}, "loewdin_charges_e": {"B145": 0.02, "H146": 0.06, "mean of all atoms": 0.05}, "homo_lumo_gap_eV": {"r²SCAN+rVV10": 6.27, "HSE06-D3(BJ)": 7.17}}, {"state": "the path's start", "is": "a minimum", "energy_eV": -1.52, "lengths_Å": {"B145–Ge12": 2.12, "H146–Ge11": 1.69, "B145–H146": 1.39}, "stiff_vibrations_per_cm": [1403, 1563, 2547, 2654], "bonded_neighbours_Å": {"Ge11": "H146 1.69, B145 2.34, Si23 2.39, Si27 2.39, Ge12 2.53", "Ge12": "B145 2.12, Si24 2.40, Si28 2.40, Ge11 2.53", "B145": "H147 1.19, H148 1.19, H146 1.39, Ge12 2.12, Ge11 2.34", "H146": "B145 1.39, Ge11 1.69"}, "loewdin_charges_e": {"Ge11": 0.22, "Ge12": 0.07, "B145": -0.42, "H146": 0.1, "mean of all atoms": 0.04}, "gap_eV": {"r²SCAN+rVV10": 0.64, "HSE06-D3(BJ)": 1.02}, "dipole_e_Å": -0.38, "other_bonds_since_the_reactants": "Ge11–B145 formed"}, {"state": "the saddle", "is": "a saddle", "energy_eV": -1.42, "lengths_Å": {"B145–Ge12": 2.02, "H146–Ge11": 1.58, "B145–H146": 1.88}, "angles_deg": {"H146–B145–Ge12": 108, "B145–H146–Ge11": 91}, "imaginary_wavenumber_per_cm": 377, "stiff_vibrations_per_cm": [1905, 2572, 2687], "bonded_neighbours_Å": {"Ge11": "H146 1.58, Si27 2.39, Si23 2.39, B145 2.49, Ge12 2.58", "Ge12": "B145 2.02, Si24 2.39, Si28 2.39, Ge11 2.58", "B145": "H147 1.19, H148 1.19, Ge12 2.02, Ge11 2.49", "H146": "Ge11 1.58"}, "loewdin_charges_e": {"Ge11": 0.12, "Ge12": 0.1, "B145": -0.31, "H146": 0.05, "mean of all atoms": 0.04}, "gap_eV": {"r²SCAN+rVV10": 0.64, "HSE06-D3(BJ)": 1.02}, "dipole_e_Å": -0.34}, {"state": "the path's end", "is": "a minimum", "energy_eV": -1.54, "lengths_Å": {"B145–Ge12": 1.98, "H146–Ge11": 1.55, "B145–H146": 2.86}, "stiff_vibrations_per_cm": [2004, 2523, 2618], "bonded_neighbours_Å": {"Ge11": "H146 1.55, B145 2.22, Si23 2.39, Si27 2.39, Ge12 3.03", "Ge12": "B145 1.98, Si28 2.39, Si24 2.39, Ge11 3.03", "B145": "H147 1.20, H148 1.20, Ge12 1.98, Ge11 2.22", "H146": "Ge11 1.55"}, "loewdin_charges_e": {"Ge11": 0.19, "Ge12": 0.35, "B145": -0.54, "H146": -0.01, "mean of all atoms": 0.04}, "gap_eV": {"r²SCAN+rVV10": 0.63, "HSE06-D3(BJ)": 1.01}, "dipole_e_Å": -0.42, "other_bonds_since_the_reactants": "Ge11–B145 formed"}]}, "structures": {"about": "Positions in Å of the reacting groups and the atoms that hold them, with the vacuum along +z. The slab is periodic in its plane, so two bonded atoms may be printed a cell apart. The minima and saddles are r²SCAN+rVV10's.", "the path's start": "Ge11 8.47 7.69 14.75; Ge12 10.96 7.69 15.15; Si23 7.81 5.60 13.79; Si24 11.42 5.78 13.77; Si27 7.81 9.77 13.79; Si28 11.42 9.59 13.77; B145 9.62 7.69 16.79; H146 8.28 7.69 16.44; H147 9.68 8.73 17.36; H148 9.68 6.64 17.36", "the saddle": "Ge11 8.34 7.69 14.89; Ge12 10.91 7.69 15.09; Si23 7.81 5.63 13.79; Si24 11.42 5.77 13.76; Si27 7.81 9.74 13.79; Si28 11.42 9.61 13.76; B145 9.89 7.69 16.84; H146 8.05 7.69 16.44; H147 9.76 8.74 17.38; H148 9.76 6.64 17.38", "the path's end": "Ge11 7.95 7.69 15.13; Ge12 10.98 7.69 15.10; Si23 7.77 5.71 13.80; Si24 11.46 5.77 13.76; Si27 7.77 9.67 13.81; Si28 11.46 9.61 13.76; B145 9.65 7.68 16.56; H146 6.81 7.69 16.18; H147 9.52 8.72 17.14; H148 9.52 6.63 17.12"}, "notes_on_the_results": {"doubts": ["The program warned of the lowest product in HSE06-D3(BJ) (dispersion reference change)."]}, "run_times": ["relaxations with the learned potential PET-MAD and D3(BJ) (144 atoms): 112 s on 8 vCPUs (AMD EPYC).", "r²SCAN+rVV10 relaxation in our DFT code, with the learned potential PET-MAD choosing the steps, 9 runs (144 to 148 atoms): 55 to 247 s each on 16 vCPUs (AMD EPYC, AMD EPYC 9755, Intel Xeon).", "r²SCAN+rVV10 single point in our DFT code, with a search for lower electronic states, 12 runs (144 to 148 atoms): 121 to 313 s each on 16 vCPUs (AMD EPYC, AMD EPYC 9755).", "search for the step's paths with the learned potential PET-MAD and D3(BJ), 2 runs (148 to 162 atoms): 2,037 to 2,112 s each on 16 vCPUs (Intel Xeon).", "r²SCAN+rVV10 relaxation of a molecule in our DFT code, with the learned potential PET-MAD choosing the steps (4 atoms): 18 s on 8 vCPUs (AMD EPYC).", "r²SCAN+rVV10 single point of a molecule in our DFT code, with a search for lower electronic states (4 atoms): 20 s on 8 vCPUs (AMD EPYC).", "r²SCAN+rVV10 search for saddles and their ends in our DFT code, with the learned potential PET-MAD choosing the steps (148 atoms): 1,418 s on 16 vCPUs (AMD EPYC).", "rev-vdW-DF2 single point in our DFT code, with a search for lower electronic states, 2 runs (144 to 148 atoms): 125 to 169 s each on 16 vCPUs (AMD EPYC 9755, Intel Xeon).", "RPBE single point in our DFT code, with a search for lower electronic states, 2 runs (144 to 148 atoms): 60 to 123 s each on 16 vCPUs (AMD EPYC, AMD EPYC 9755).", "HSE06-D3(BJ) single point in our DFT code, with a search for lower electronic states (148 atoms): 22 s on one H100.", "rev-vdW-DF2 single point of a molecule in our DFT code, with a search for lower electronic states (4 atoms): 9 s on 8 vCPUs (AMD EPYC).", "RPBE single point of a molecule in our DFT code, with a search for lower electronic states (4 atoms): 6 s on 8 vCPUs (AMD EPYC).", "HSE06-D3(BJ) single point of a molecule in our DFT code, with a search for lower electronic states (4 atoms): 12 s on 8 vCPUs (AMD EPYC).", "HSE06-D3(BJ) single point in our DFT code, with a search for lower electronic states (144 atoms): 20 s on one H200.", "rev-vdW-DF2 single points on 3 structures in our DFT code, with a search for lower electronic states (148 atoms): 218 s on 16 vCPUs (AMD EPYC).", "RPBE single points on 3 structures in our DFT code, with a search for lower electronic states (148 atoms): 270 s on 16 vCPUs (AMD EPYC).", "HSE06-D3(BJ) single points on 3 structures in our DFT code, with a search for lower electronic states (148 atoms): 61 s on one H200.", "r²SCAN+rVV10 force constants by finite differences in our DFT code, 4 runs (144 to 148 atoms): 320 to 883 s each on 16 vCPUs (AMD EPYC).", "r²SCAN+rVV10 force constants by finite differences in our DFT code (4 atoms): 39 s on 8 vCPUs (AMD EPYC)."]}